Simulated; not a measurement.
{"formula": "TlTe", "space_group": "I4/mcm", "property": "orbital make-up of the electronic states", "method": {"name": "r²SCAN+rVV10, with Löwdin's projections of the states", "program": "our DFT code", "known_error": "In our tests on 61 crystals, our DFT code and VASP agreed within 0.05 eV on a centre and 1 point on a share nine times in ten, but another choice of orbitals often changes a share by 10 to 60% of itself, and typically moves a centre by 0.1 eV, or by 0.3 for an early metal's d and 0.7 for a metal's p."}, "notes": ["Our DFT code projects the states on free atoms' orbitals, made orthogonal by Löwdin's method, and our own script averages over energy, so counts and shares are approximate.", "A shell's centre is the mean energy of the middle 80% of its filled states, over all its element's atoms, and its marks are the means around their 10% and 90% points. Its count includes its share of the bonds, so a formally empty shell has one too.", "Energies are from the Fermi level, and states are counted down to −17 eV. A shell may have gaps between its marks, so its centre is a mean and needn't be a level. Weight in a distant band can pull a mark far out, and the centre too.", "Densities of states are of both spins, and are converged to about 5%, except beside narrow peaks and in dips. Those at the Fermi level are averaged over about 0.1 eV, so beside a steep edge they take in its tail.", "The rest of the states lies in shells that aren't named, such as most elements' outer s, or in no orbital, as between the atoms.", "These states are calculated without spin–orbit coupling, which would split Te 5p and Tl 6p."], "structure": {"cell": {"a": 13, "c": 6.171}, "sites": [["Tl", "16k", 0.0801, 0.2297, 0], ["Te", "4a", 0, 0, 0.25], ["Te", "4d", 0, 0.5, 0], ["Te", "8h", 0.1638, 0.6638, 0]], "relaxed_in": "r²SCAN+rVV10", "starting_structure": "a measured one from the Crystallography Open Database"}, "values": {"filled_shells": {"Tl 6s": {"electrons_per_atom": 1.8, "centre_eV": -4.98, "lower_mark_eV": -6.6, "upper_mark_eV": -1.2}, "Tl 6p": {"electrons_per_atom": 1.2, "centre_eV": null, "lower_mark_eV": null, "upper_mark_eV": -1.0}, "Te 5s": {"electrons_per_atom": 1.8, "centre_eV": -10.69, "lower_mark_eV": -12.4, "upper_mark_eV": -6.7}, "Te 5p": {"electrons_per_atom": 4.1, "centre_eV": -2.19, "lower_mark_eV": -5.6, "upper_mark_eV": -0.5}}, "states_at_the_fermi_level_per_eV_per_atom": 0.29, "mean_states_per_eV_per_atom_in_ranges_from_the_fermi_level": {"−1.5 to 0 eV": 0.72, "−0.3 to 0 eV": 0.42, "0 to 0.3 eV": 0.18, "0 to 1.5 eV": 0.2}, "shares_at_the_fermi_level_percent": {"Te 5p": 72, "Tl 6s": 17, "Tl 6p": 7, "Te 5s": 2, "the rest": 2}, "states_at_the_fermi_level_per_eV_per_atom_of_its_element": {"Tl 6s": 0.095, "Tl 6p": 0.042, "Te 5s": 0.014, "Te 5p": 0.42}}, "ground_state": {"method": "r²SCAN+rVV10", "program": "our DFT code", "energy_above_hull_meV_per_atom": 0, "magnetic_order": "none"}, "notes_on_the_results": {"notes": ["Part of Tl 6p lies far down, among the s bands, which pull its lower mark down to −11.2 eV, and can pull its centre too, which comes out at −4.01 eV, so neither is given as a value.", "Within 1.5 eV of the Fermi level the density of states, per eV and atom and averaged over about 0.1 eV, is highest (0.91) at −1.00 eV. It stays above half of that from −2.83 to −0.18 eV, which reaches beyond those 1.5 eV. Within 1.5 eV of the Fermi level it is lowest (0.055) at +0.50 eV."]}, "run_times": {"this_property": ["Our DFT code, r²SCAN+rVV10 single point with density of states (16 atoms, 7×7×7 k-mesh, 12×12×12 k-mesh for the density of states): 82 s on 16 vCPUs (AMD EPYC)."]}}